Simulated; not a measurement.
{"formula": "LaYCo2", "space_group": "Pmc2_1", "property": "magnetocrystalline anisotropy and orbital moments", "method": {"name": "r²SCAN with spin–orbit coupling, in the projected form, by second variation, summed by tetrahedra, without the spins' canting", "program": "dft", "known_error": "On 20 ferromagnetic metals in our tests, given their measured structures and orders, it had the measured easy direction for 16 and the anisotropy constant within a factor of two for 10, but another order can reverse its sign. r²SCAN has no unique form for spins that can tilt. On 60 random magnets with small cells, in the DFT code but with smearing, older PAW data and coarser k-meshes, the spin–orbit part in its multicollinear form, which we trust less, differed from the projected form's by a median of 21%, and had the other sign for 6."}, "notes": ["These values belong to the calculated collinear order, which may well not be the real one, and another order would have others.", "The anisotropy is for 0 K, and includes the dipolar energy. We haven't tested the orbital moments against measurements.", "The remaining notes are on the crystal's structure and ground state.", "r²SCAN puts the magnetic metals Cr, Fe and Co too low in energy beside many of their compounds, so one that has been made can seem unstable, most of all where that element is among its competing phases.", "r²SCAN can give a metal moments that are too large, or that the real one lacks, and can choose the wrong order."], "structure": {"cell": {"a": 3.951, "b": 6.046, "c": 7.731}, "sites": [["La", "2a", 0, 0.1119, 0], ["Y", "2b", 0.5, 0.3868, 0.3657], ["Co", "2a", 0, 0.3583, 0.6575], ["Co", "2b", 0.5, 0.1922, 0.7027]], "relaxed_in": "r²SCAN", "starting_structure": "a calculated one from the Alexandria database"}, "values": {"anisotropy_constant_MJ_per_m3": 0.16, "anisotropy_energy_meV_per_magnetic_atom": 0.045, "easy_axis": "c", "hard_axis": "b", "direction_is_clear_of_the_k_point_error": true, "orbital_moments_μB": {"spins along c": {"La": -0.012, "Y": -0.009, "Co1": 0.07, "Co2": 0.066}, "spins along a": {"La": -0.012, "Y": -0.006, "Co1": 0.078, "Co2": 0.059}}}, "ground_state": {"method": "r²SCAN", "program": "dft", "energy_above_hull_meV_per_atom": 96, "magnetic_order": "antiferromagnetic"}, "notes_on_the_results": {"notes": ["In the calculated order, spins are parallel out to 3.95 Å, and opposed in all of the Co1–Co1 pairs at 4.23 Å and in all of the Co2–Co2 pairs at 4.51 Å. An element's sites are numbered as they come in the structure. The real crystal's pattern can be another.", "Spin–orbit coupling is added to the collinear state by second variation. In r²SCAN the spin moments within atomic spheres are La ±0.06, Y ±0.09, Co1 ±1.57, Co2 ±1.54 μB.", "The easiest direction is c. Spins along a cost 0.045 meV per magnetic atom more, and along b, the hardest, 0.189. The barrier between the first two is K = 0.157 MJ/m³, to within about 0.021 from the k-points and how they are summed.", "In meV per magnetic atom, the energy along a less that along c is made of +0.073 from spin–orbit coupling in second variation with smearing, −0.001 from removing the smearing and −0.027 from the dipolar fields between the atoms (without a sample's shape). Half the change in each element's spin–orbit energy is La +0.037, Y +0.020, Co +0.015. That splits what two elements cause together equally between them, and would add up to the first part if second order were exact.", "Orbital moments are means over a site's atoms, projected on orthogonalised (Löwdin) atomic orbitals, in second variation, and positive where parallel to the atom's spin.", "The dipolar part is summed over the spin density of the run without spin–orbit coupling. It leaves out each atom's field on itself, taking an atom to be all the points that lie nearest to it. With touching spheres as the atoms, it would be −0.031 meV per magnetic atom, in place of −0.027.", "In its projected form, r²SCAN sees the spin density only along the direction that is being tested, so a tilt of the spins away from that direction has no exchange field. Symmetry lets the spins cant when they lie along some of these directions. The projected form leaves out the energy of that canting, which can exceed the whole anisotropy, and reverse its sign.", "The finest k-mesh has 6,750 points. The directions' energies are summed on it by tetrahedra, which have no smearing but converge more slowly with the k-mesh. The density, the spin and orbital moments and the elements' shares have a Gaussian smearing of 0.1 eV. The PAW data and the cutoff, of 561 eV, are the defaults of the DFT code."]}, "run_times": {"this_property": ["r²SCAN single point (8 atoms, 250 k-points, spin-polarised): 82 s on 8 vCPUs (Intel Xeon).", "NumPy and SciPy, dipolar sum over the spin density: 5 s on 8 vCPUs (Intel Xeon).", "r²SCAN single point with force-theorem magnetic anisotropy, continued from the converged state, 2 runs (8 atoms, 250 k-points, spin-polarised): 11 min (2,000-point k-mesh for the non-self-consistent bands) and 27 min (6,750-point k-mesh for the non-self-consistent bands) on 8 vCPUs (Intel Xeon).", "Together these used 5.3 vCPU-hours."]}}